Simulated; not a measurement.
{"formula": "HfPt5Ge", "space_group": "P4/mmm", "property": "electric field gradients and quadrupole couplings", "method": {"name": "r²SCAN", "program": "dft", "known_error": "These runs use's own PAW data, which differ from the ground state's."}, "notes": ["The gradients are for atoms at rest. Vzz is the tensor's principal value of largest size. A coupling is the size of eQVzz/h, for the isotope's tabulated quadrupole moment Q (Stone, IAEA, INDC(NDS)-0833, 2021). A site's number counts its element's sites in the structure's order.", "Spin–orbit coupling is left out, which can move the gradients at and beside Hf and Pt. In our tests it moved some heavy elements' by next to nothing, and Bi's in Bi₂Se₃ by over half."], "caution": "Some of these results are doubtful; see the notes after them.", "structure": {"cell": {"a": 4.029, "c": 7.017}, "sites": [["Hf", "1a", 0, 0, 0], ["Pt", "1c", 0.5, 0.5, 0], ["Pt", "4i", 0, 0.5, 0.2807], ["Ge", "1d", 0.5, 0.5, 0.5]], "relaxed_in": "r²SCAN", "starting_structure": "a guess, made by putting other elements into another crystal's structure, and relaxing or resizing it with learned potentials"}, "values": {"sites": {"Hf": {"Vzz_1e21_V_per_m2": -2.23, "asymmetry": 0.0, "isotope": "177Hf", "quadrupole_coupling_size_MHz": 182, "highest_NQR_line_MHz": 39.0}, "Pt1": {"Vzz_1e21_V_per_m2": -6.83, "asymmetry": 0.0, "Vzz_axis": "along c"}, "Pt2": {"Vzz_1e21_V_per_m2": -9.35, "asymmetry": 0.57, "Vzz_axis": "at right angles to c"}, "Ge": {"Vzz_1e21_V_per_m2": 2.42, "asymmetry": 0.0, "isotope": "73Ge", "quadrupole_coupling_size_MHz": 11.5, "highest_NQR_line_MHz": 1.91}}}, "ground_state": {"method": "r²SCAN", "program": "dft", "energy_above_hull_meV_per_atom": 0, "magnetic_order": "none"}, "notes_on_the_results": {"notes": ["By Löwdin's projections in the DFT code, Pt1's d orbitals hold 8.99 electrons, and dxy + dx²−y² − (dxz + dyz)/2 − dz² is −0.01, with z along the axis of Vzz; Pt2's d orbitals hold 9.00 electrons, and dxy + dx²−y² − (dxz + dyz)/2 − dz² is +0.07, with z along the axis of Vzz. These counts move charge from anions to cations, so they compare only between sites with like neighbours, and to about 0.03 electron. A positive imbalance makes Vzz more positive, but uneven p orbitals, which aren't counted, often outweigh it.", "The gradient at Pt1 and Pt2 is what is left of large parts that cancel.", "At Hf and Ge, a coarser mesh of k-points may change the gradient by up to a quarter, or by 0.04 × 10²¹ V/m² where it is small.", "We haven't compared a gradient at Pt1 and Pt2 with measurement, so the known error doesn't cover it."]}, "run_times": {"this_property": ["r²SCAN single point with electric field gradients (7 atoms, 3,468 k-points): 58 s on 4 vCPUs (Intel Xeon).", "r²SCAN single point with electric field gradients on a coarser k-mesh as a check (7 atoms, 1,536 k-points): 78 s on 4 vCPUs (Intel Xeon).", "r²SCAN single point (7 atoms, 720 k-points): 25 s on 4 vCPUs (AMD EPYC).", "Together these used 11 vCPU-minutes."]}}